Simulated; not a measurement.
{"material": "amorphous Ni₅₀W₅₀", "nominal_atomic_percent": {"Ni": 50.0, "W": 50.0}, "how_its_cells_were_made": "The learned potential PET-MAD-S 1.6 cooled 6 melts of about 100 atoms (starting temperature 2100 to 2600 K) at 16 to 20 K/ps, with its pressure corrected to DFT's, to 45% of their starting temperature, and then to 300 K in a few ps. VASP, in r²SCAN at one k-point, without spin, then relaxed each glass's atoms and volume at 0 K. So fast a quench leaves more disorder than a real glass has, and the composition may really crystallise or unmix.", "cell": "Number 5 of 6. One cell's values scatter about the glass's.", "atoms_in_the_cell": {"Ni": 50, "W": 50}, "structure": {"method": "A learned potential's quench, relaxed in r²SCAN by VASP.", "cubic_cell_side_angstrom": 11.0, "positions_angstrom": {"Ni": [[8.46, 4.11, 0.93], [8.62, 0.58, 4.32], [8.39, 3.23, 9.36], [2.78, 2.87, 4.25], [3.88, 7.48, 3.93], [1.75, 0.7, 3.46], [1.39, 8.5, 0.74], [10.93, 10.93, 4.88], [10.34, 2.66, 1.06], [7.74, 9.35, 8.3], [3.57, 4.87, 9.53], [6.61, 1.85, 4.83], [7.21, 7.55, 3.73], [9.75, 6.1, 8.56], [3.37, 7.59, 1.61], [4.83, 9.27, 5.44], [0.93, 10.23, 7.01], [8.41, 4.58, 7.26], [2.26, 9.68, 2.47], [3.44, 6.38, 7.57], [0.06, 8.4, 5.25], [5.71, 7.98, 1.92], [5.34, 1.64, 0.19], [3.89, 9.95, 9.17], [3.06, 8.77, 7.23], [8.24, 10.35, 10.48], [0.21, 3.19, 6.05], [3.09, 0.91, 10.54], [6.39, 1.37, 2.5], [8.3, 6.37, 5.47], [8.4, 0.82, 8.45], [5.6, 5.78, 3.2], [9.52, 4.35, 4.82], [10.62, 1.18, 7.25], [7.99, 5.15, 3.25], [5.44, 8.77, 7.76], [1.11, 4.62, 4.4], [4.45, 9.63, 3.04], [7.29, 8.69, 5.94], [6.24, 3.99, 1.46], [5.9, 3.7, 10.03], [0.2, 7.51, 10.06], [8.94, 9.21, 4.27], [9.68, 6.99, 3.62], [10.31, 7.24, 1.3], [5.19, 6.63, 9.11], [10.1, 9.71, 8.76], [9.4, 7.95, 7.03], [10.39, 9.63, 0.22], [4.52, 2.6, 6.11]], "W": [[5.58, 6.94, 5.65], [1.69, 3.03, 2.04], [10.6, 4.93, 2.45], [4.16, 2.36, 8.87], [7.75, 1.83, 0.18], [3.02, 7.62, 9.85], [8.34, 2.78, 3.02], [1.46, 3.23, 10.24], [8.75, 2.26, 6.12], [6.63, 10.96, 6.52], [3.71, 1.09, 2.02], [10.24, 5.08, 10.76], [8.33, 8.86, 1.68], [7.6, 6.44, 1.31], [2.38, 3.78, 7.19], [7.47, 5.55, 9.9], [6.15, 8.48, 10.36], [1.24, 7.26, 3.09], [10.88, 9.55, 2.78], [3.81, 3.55, 0.64], [6.78, 4.34, 5.32], [6.1, 0.13, 9.27], [2.35, 9.59, 4.93], [8.81, 7.85, 10.12], [5.32, 4.71, 7.61], [0.99, 0.6, 0.94], [2.11, 6.79, 5.61], [0.81, 7.93, 7.75], [5.07, 3.25, 3.4], [6.26, 10.4, 1.13], [4.91, 6.03, 0.48], [3.73, 9.77, 0.54], [10.74, 2.23, 3.78], [6.68, 10.14, 3.8], [1.92, 1.29, 5.86], [7.25, 6.88, 7.73], [4.06, 0.14, 7.09], [10.77, 5.83, 6.27], [10.27, 1.03, 10.04], [1.75, 1.41, 8.42], [9.17, 0.39, 1.77], [10.56, 3.52, 8.39], [1.29, 5.6, 8.77], [4.33, 0.66, 4.52], [1.74, 5.81, 0.52], [1.43, 9.96, 9.65], [3.95, 4.96, 5.24], [9.27, 10.31, 6.51], [6.57, 2.4, 7.58], [2.99, 5.28, 2.79]]}}, "density": {"method": "The volume that VASP's r²SCAN gave after the learned potential's quench.", "known_error": "Against 31 measured amorphous metals it was 3% high on average, and its root-mean-square error in a change was 9%.", "g_per_cm3": 15.1}, "resistivity": {"method": "Calculated by the Kubo–Greenwood formula, in r²SCAN without spin, by our plane-wave PAW DFT code, at 500 eV on a shifted 3×3×3 mesh. The formula's delta function is broadened to a half-width of 0.1 eV at 1/e of its height. The conductivity is averaged over the axes. The structure is VASP's relaxed one, with no thermal motion, so the temperature enters only by the Fermi function. Spin–orbit coupling, localisation beyond the cell, and a real sample's impurities, voids and surfaces are left out.", "known_error": "It narrowly missed our bar on 93 measured amorphous metals with under 40% of Mn, Fe and Co. It was about 10% low on average, and the root-mean-square error of the logarithm was 26% (32% among films), against 53% for one constant. By a split made afterwards, the 71 that are based on transition metals give 21% against 28%, with 83% of clearly different pairs in the right order, where our bar is 85%. All ten that measure over 300 µΩ cm came out at 0.4 to 0.7 of that. Only one of the 93 held nitrogen, and none was a boride or phosphide of an early transition metal.", "cautions": ["Some of these results are doubtful; see the notes after them."], "at_300_k_microohm_cm": 139.0, "at_other_broadenings_microohm_cm": {"0.05 eV": 137.0, "0.2 eV": 136.0, "0.4 eV": 128.0}, "notes_on_the_results": {"cautions": ["In this cell, the program found no broadening at which the conductivity is level at 300 K.", "Among the checked alloys that were calculated at 100 to 200 µΩ cm, one constant did as well as this method (22%), so a small difference from another such alloy may not be real."]}}, "density_of_states": {"method": "Our sums over the same levels, in r²SCAN without spin, by our plane-wave PAW DFT code, each broadened by exp(−x²/s²) with s = 0.15 eV, and counting both spins.", "known_error": "It wasn't checked against measurements. A measured Sommerfeld coefficient is larger than the bare one, by the electrons' coupling to vibrations and spins.", "at_the_fermi_level_per_ev_and_atom": 0.82}, "run_times": ["r²SCAN ground state and Kubo–Greenwood sums in our DFT code (100 atoms): 256 s on 16 vCPUs (AMD EPYC)."]}